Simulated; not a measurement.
{"material": "amorphous Ge₂₆As₁₇Sb₁₃Se₄₄", "nominal_atomic_percent": {"As": 17.0, "Ge": 26.0, "Sb": 13.0, "Se": 44.0}, "how_its_cells_were_made": "A learned potential (a NEP) cooled 6 melts of about 100 atoms (starting temperature 1200 K) at 0.7 K/ps, under 0.3 GPa, and another, PET-MAD, annealed them. VASP, in r²SCAN+rVV10 without spin, then relaxed each glass's atoms and volume at 0 K. The melts were cooled under a load, which was chosen to bring six trial glasses near their measured densities. So fast a quench leaves more disorder than a real glass has, and the composition may really crystallise or unmix.", "cell": "Number 2 of 6. One cell's values scatter about the glass's.", "atoms_in_the_cell": {"As": 17, "Ge": 26, "Sb": 13, "Se": 44}, "structure": {"method": "A learned potential's quench, last relaxed in r²SCAN+rVV10 by our DFT code.", "cubic_cell_side_angstrom": 14.142, "positions_angstrom": {"As": [[9.35, 8.49, 11.93], [5.64, 10.43, 7.98], [9.63, 10.35, 9.02], [6.43, 6.18, 10.1], [13.89, 7.45, 8.55], [1.79, 13.6, 0.96], [5.74, 0.48, 8.09], [9.94, 7.97, 9.61], [2.9, 10.38, 0.58], [13.67, 7.84, 0.29], [8.92, 13.7, 9.31], [6.58, 13.17, 9.95], [8.57, 10.72, 11.26], [12.44, 7.31, 12.32], [14.02, 5.48, 11.7], [1.61, 6.55, 5.69], [6.37, 2.7, 8.86]], "Ge": [[13.33, 8.85, 10.58], [3.5, 11.45, 7.15], [9.92, 0.56, 4.49], [7.65, 7.76, 8.57], [10.65, 6.13, 6.72], [9.87, 13.92, 11.55], [8.74, 2.02, 8.98], [3.38, 0.65, 8.72], [6.37, 0.47, 11.95], [4.51, 4.59, 6.84], [7.34, 3.63, 6.41], [11.91, 12.22, 3.33], [6.02, 12.45, 4.72], [12.21, 13.65, 6.97], [0.01, 10.36, 6.01], [12.21, 10.03, 2.05], [12.55, 9.23, 7.49], [4.11, 8.39, 13.97], [11.87, 2.78, 10.7], [11.1, 7.13, 3.39], [0.73, 9.85, 13.73], [2.62, 3.16, 5.98], [8.78, 7.2, 1.12], [7.12, 7.48, 12.03], [1.09, 6.05, 13.77], [10.72, 1.32, 0.92]], "Sb": [[11.91, 5.76, 9.11], [5.28, 2.87, 11.42], [8.56, 10.1, 3.17], [7.19, 1.76, 2.37], [0.9, 7.37, 3.18], [3.24, 9.06, 3.08], [4.18, 7.52, 9.44], [0.93, 2.01, 0.1], [3.73, 11.86, 12.11], [13.93, 14.04, 3.57], [12.16, 11.03, 9.44], [3.92, 4.27, 2.46], [4.29, 0.28, 1.47]], "Se": [[2.97, 2.21, 3.77], [5.08, 8.27, 7.03], [5.55, 13.05, 13.64], [6.22, 11.2, 2.71], [3.23, 6.47, 12.8], [12.58, 3.87, 12.72], [13.26, 11.47, 0.29], [3.83, 6.02, 4.87], [10.63, 8.51, 6.27], [8.46, 1.05, 13.01], [3.72, 12.82, 5.21], [13.03, 1.78, 1.83], [5.02, 7.61, 1.87], [4.18, 2.53, 0.19], [7.23, 6.0, 13.9], [11.24, 5.06, 4.71], [8.2, 6.01, 6.79], [2.1, 9.53, 6.84], [13.09, 3.34, 8.79], [10.85, 12.09, 5.51], [0.27, 12.69, 6.16], [3.0, 2.16, 10.53], [0.19, 9.93, 3.6], [1.71, 1.33, 7.19], [12.11, 0.51, 11.36], [2.5, 12.56, 9.03], [7.25, 11.36, 6.47], [9.61, 2.65, 2.8], [1.83, 13.54, 12.7], [10.36, 11.8, 12.47], [12.48, 1.32, 5.21], [5.69, 9.36, 12.45], [9.61, 3.54, 10.59], [0.98, 4.46, 1.4], [10.73, 5.93, 1.19], [8.99, 9.55, 0.66], [6.48, 4.05, 3.25], [2.96, 5.46, 8.54], [6.97, 0.54, 4.73], [10.1, 13.31, 2.14], [0.57, 4.39, 5.62], [1.27, 9.78, 11.41], [8.27, 7.47, 3.47], [9.65, 2.54, 6.87]]}}, "density": {"method": "The volume that VASP's r²SCAN+rVV10 gave after the learned potential's quench.", "known_error": "It was about 4% under the measured density in 32 chalcogenide glasses and films.", "g_per_cm3": 4.83}, "thermal_conductivity": {"method": "Calculated by the harmonic theory of Allen and Feldman, in r²SCAN+rVV10 without spin, by our plane-wave PAW DFT code. That relaxed the cell's atoms again at its volume, to 0.003 eV/Å, and found its force constants by perturbation theory, at 300 eV and Γ. They were interpolated to 4×4×4 wavevectors, with the long-ranged forces of the Born charges. A mode's diffusivity sums its couplings to the others by the heat flux, and we gave that sum's delta function a Gaussian's standard deviation of 0.41 meV, which is four spacings of the lower half of the modes. The modes have Bose–Einstein statistics, and the structure is frozen at every temperature. Anharmonicity, the long free paths of sound waves, any electrons' heat and a film's interfaces are left out.", "known_error": "It usually reads low, and it failed its check on changes. For about 35 chalcogenide glasses and films at room temperature, it gave a median of about 0.75 of the measured value, and 0.6 to 1.15 for eight in ten. Most bulk selenides read about 0.7, as did Ge₂Sb₂Te₅, the best-measured film, while one laboratory's films and two Te-rich glasses mostly read high. It followed the changes among bulk Ge–Ga–Se glasses, but among like tellurides it did worse than assuming none. Other temperatures are unchecked, and many such glasses soften or crystallise below 600 K.", "at_300_k_w_per_m_k": 0.16, "along_x_y_and_z_at_300_k_w_per_m_k": [0.168, 0.162, 0.151], "by_temperature_w_per_m_k": {"100 K": 0.145, "150 K": 0.154, "200 K": 0.158, "250 K": 0.159, "300 K": 0.16, "400 K": 0.161, "500 K": 0.162, "600 K": 0.162}}, "dielectric_response": {"method": "Perturbation theory in r²SCAN+rVV10 by our DFT code, on one shifted k-point, with the ions' part from the harmonic modes at Γ. One soft mode can dominate that part in a cell.", "known_error": "These weren't checked against measurements, and defect levels in a quenched cell's gap can inflate them. In 99 chalcogenide cells the electronic constant was a median 6% above that of a method in VASP, and the static one 9%. In this cell, the program warned that the k-points may be too few for this response.", "electronic_dielectric_constant": 12.1, "static_dielectric_constant": 23.9, "mean_born_charges_e": {"As": -0.08, "Ge": 2.15, "Sb": 1.99, "Se": -1.83}}, "run_times": ["r²SCAN+rVV10 relaxation, perturbation theory with a field and Allen–Feldman sums in our DFT code (100 atoms): 1,147 s on 16 vCPUs (AMD EPYC)."]}